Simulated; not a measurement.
{"formula": "Sr2AgGa4Sn3", "space_group": "P-4m2", "property": "Mössbauer parameters", "of": {"nucleus": "119Sn"}, "method": {"name": "r²SCAN", "program": "dft", "known_error": "In our tests its isomer shifts missed 27 measured ones by 0.12 mm/s on average, and its splittings were typically a quarter off, and too large for tin(II)."}, "notes": ["The parameters are for atoms at rest. Velocities are for the γ ray of 23.87 keV. The splitting has the sign of eQVzz, for the excited level's tabulated quadrupole moment Q of −132 mb (Stone, IAEA, INDC(NDS)-0833, 2021). A site's number counts its element's sites in the structure's order.", "The isomer shift is against CaSnO₃ or SnO₂, from the density at the nucleus by a straight line that is fitted to the measured shifts of 27 sites. How well it ranks similar crystals hasn't been tested.", "Spin–orbit coupling is left out, which can move the gradients at and beside Sn. In our tests it moved some heavy elements' by next to nothing, and Bi's in Bi₂Se₃ by over half.", "The remaining notes are on the crystal's structure and ground state.", "r²SCAN puts grey tin, the reference for Sn, about 0.1 eV per atom too far below white tin, the metal (against the real difference in Mehl et al., arXiv:2010.07168). So a metal's formation energy can be about 0.1 eV too high for each Sn atom, as our fit to measured intermetallics also finds, with a wide scatter. That changes its energy above the hull only where elemental Sn is a competing phase."], "structure": {"cell": {"a": 4.79, "c": 10.902}, "sites": [["Sr", "2g", 0, 0.5, 0.2443], ["Ag", "1a", 0, 0, 0], ["Ga", "1c", 0.5, 0.5, 0.5], ["Ga", "1d", 0, 0, 0.5], ["Ga", "2g", 0, 0.5, 0.8753], ["Sn", "1b", 0.5, 0.5, 0], ["Sn", "2g", 0, 0.5, 0.6294]], "relaxed_in": "r²SCAN", "starting_structure": "a calculated one from the Alexandria database"}, "values": {"sites": {"Sn1": {"isomer_shift_mm_per_s": 2.24, "quadrupole_splitting_mm_per_s": 1.37, "Vzz_1e21_V_per_m2": -16.5, "asymmetry": 0, "Vzz_axis": "along c"}, "Sn2": {"isomer_shift_mm_per_s": 1.89, "quadrupole_splitting_mm_per_s": 0.19, "Vzz_1e21_V_per_m2": -2.34, "asymmetry": 0.1, "Vzz_axis": "along c (towards a neighbouring Ga)"}}, "mean_isomer_shift_mm_per_s": 2.01}, "ground_state": {"method": "r²SCAN", "program": "dft", "energy_above_hull_meV_per_atom": 90, "magnetic_order": "none"}, "notes_on_the_results": {"notes": ["At Sn2, a coarser mesh of k-points changes the quadrupole splitting by 0.01 mm/s.", "By Löwdin's projections, Sn1's valence shell holds 1.30 s and 2.63 p electrons, of which the p orbital along the axis of Vzz holds 0.99 electrons, and the two across it 0.82 each on average; Sn2's valence shell holds 1.20 s and 2.73 p electrons, of which the p orbital along the axis of Vzz holds 0.90 electrons, and the two across it 0.91 each on average. These counts move charge from anions to cations, so they compare only between sites with like neighbours, and to about 0.03 electron. In our tests an imbalance of under 0.2 electron followed the gradient poorly. In a few test crystals an s electron was worth about +3.6 mm/s of shift, and a p electron −0.4."]}, "run_times": {"this_property": ["r²SCAN single point with electric field gradients (10 atoms, 1,620 k-points): 24 s on 16 vCPUs (AMD EPYC).", "r²SCAN single point with electric field gradients (10 atoms, 726 k-points): 47 s on 4 vCPUs (AMD EPYC).", "r²SCAN single point (10 atoms, 384 k-points): 45 s on 4 vCPUs (AMD EPYC).", "Together these used 13 vCPU-minutes."]}}